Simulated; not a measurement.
{"formula": "RbPbI2F", "space_group": "P4/mmm", "property": "relaxed structure and formation energy", "method": {"name": "r²SCAN+rVV10", "program": "dft"}, "notes": ["A learned potential took the relaxation's first steps, and DFT finished it. No distortion of lower symmetry was looked for, except any that an order of spins or orbitals brings, so the crystal may be unstable against one.", "The values with spin–orbit coupling rest on a further run, with no atom moved. All the others leave it out. In our tests on four compounds of Pb, formation energies lay 0.12 eV per atom below measured enthalpies on average without the coupling, and 0.03 below with it.", "The hull is built from a list of measured and predicted phases of these elements, in the same method. Most of those were relaxed by a learned potential and then loosely by DFT, which in a few left the potential's cell as it was.", "Without spin–orbit coupling, which lowers free atoms of Tl, Pb, Bi and Po, the cohesive energy is too high.", "The formation energy is relative to bcc Rb, fcc Pb, solid I₂ and F₂ molecules.", "Our list of phases has no other structure of this formula, so none was compared.", "Without spin–orbit coupling, the gap in r²SCAN+rVV10 of a compound of Pb, Bi or Po can be far wider than the real one, as it is in PbTe and Bi₂Te₃.", "With spin–orbit coupling a gap in r²SCAN+rVV10 is usually too narrow, so it needn't be nearer the real one than the gap without."], "structure": {"cell": {"a": 6.394, "c": 4.671}, "sites": [["Rb", "1a", 0, 0, 0], ["Pb", "1d", 0.5, 0.5, 0.5], ["I", "2e", 0, 0.5, 0.5], ["F", "1c", 0.5, 0.5, 0]], "relaxed_in": "r²SCAN+rVV10", "before_relaxation": {"source": "a calculated one from the Alexandria database", "space_group": "P4/mmm", "cell": {"a": 6.502, "c": 4.765}, "sites": [["Rb", "1a", 0, 0, 0], ["Pb", "1d", 0.5, 0.5, 0.5], ["I", "2e", 0, 0.5, 0.5], ["F", "1c", 0.5, 0.5, 0]]}}, "values": {"formation_energy_eV_per_atom": -1.599, "energy_above_hull_meV_per_atom": 101, "cohesive_energy_eV_per_atom": 3.14, "band_gap_eV": 1.81, "gap_is_direct": true, "least_direct_gap_eV": 1.81, "density_g_per_cm3": 4.92, "volume_Å3_per_atom": 38.19, "magnetic_order": "none", "formation_energy_with_spin_orbit_eV_per_atom": -1.536, "band_gap_with_spin_orbit_eV": 0.77, "least_direct_gap_with_spin_orbit_eV": 0.77, "dimensions_of_bonding": 3, "is_polar": false, "nearest_neighbours_Å": {"Pb–F": 2.34, "Pb–I": 3.2, "Rb–I": 3.96}, "neighbours": {"Rb": "8 I at 3.96 Å [RbI₈ cube]", "Pb": "2 F at 2.34 Å (180° apart) and 4 I at 3.20 Å [PbF₂I₄ octahedron]", "I": "2 Pb at 3.20 Å (180° apart) and 4 Rb at 3.96 Å", "F": "2 Pb at 2.34 Å (180° apart)"}, "lowest_mixture_of_other_formulas": [{"formula": "Rb4PbI6", "space_group": "R-3c", "share_of_atoms": 0.44, "formation_energy_eV_per_atom": -1.46, "structure_is_by_analogy": true}, {"formula": "Pb3IF5", "space_group": "P4_2/mnm", "share_of_atoms": 0.36, "formation_energy_eV_per_atom": -2.295, "structure_is_by_analogy": true}, {"formula": "RbPbI3", "space_group": "Pnma", "share_of_atoms": 0.2, "formation_energy_eV_per_atom": -1.152, "structure_is_from": "the Materials Project"}], "energy_above_that_mixture_meV_per_atom": 101}, "notes_on_the_results": {"notes": ["Through its 4 I and 2 F, Pb shares corners with 6 Pb (Pb–F/I–Pb 180°). That count leaves out Rb.", "No moments survive from a start with parallel spins.", "The band gap is direct, at A."], "on_the_method": {"known_error": "On compounds with a large volume per atom in our tests, it missed measured formation enthalpies by 0.06 eV per atom and volumes by 1.7% on average. Its competing phases and elements may have used any of our builds. Put on one zero, their energies agreed within 0.13 meV per atom in nine of ten, but about one magnetic run in fifty ended in another state."}}, "run_times": {"relaxation_and_ground_state": ["The learned potential PET-MAD, first guess at the structure, which DFT may not use (5 atoms): 13 s on 4 vCPUs (Intel Xeon).", "r²SCAN+rVV10 single point, 2 runs (5 atoms): 6 s (45 k-points) and 8 s (48 k-points, spin-polarised) on 4 vCPUs (Intel Xeon).", "r²SCAN+rVV10 relaxation, 2 runs (5 atoms): 6 s (48 k-points, 5 steps) and 15 s (200 k-points, 4 steps) on 4 vCPUs (Intel Xeon).", "r²SCAN+rVV10 single point with band energies, 2 runs (5 atoms, 48 k-points): 8 s (bands at 11 k-points) and 10 s (bands at 61 k-points) on 4 vCPUs (Intel Xeon).", "r²SCAN+rVV10+SOC single point with band energies (5 atoms, 45 k-points, bands at 9 k-points): 11 s on 4 vCPUs (Intel Xeon).", "r²SCAN+rVV10+SOC single point with band energies (5 atoms, 45 k-points, with a search for the band edges over many further k-points): 6 s on 16 vCPUs (Intel Xeon).", "Together these used 6.7 vCPU-minutes."]}}